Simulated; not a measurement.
{"formula": "ZnSb2O6", "space_group": "P4_2/mnm", "property": "relaxed structure and ground state", "method": {"name": "MS2", "program": "VASP 6.6.1", "in_general": "The crystal is relaxed with density functional theory in VASP, a plane-wave PAW code, using MS2, a meta-GGA functional, with spin. DFT starts from a learned potential's guess (PET-MAD or PET-OMat) where that lies near the starting structure, and from the starting structure too where the guess goes far. A few collinear magnetic orders are tried wherever a moment survives, and the relaxation keeps the starting symmetry unless such an order lowers it. All this is at 0 K, for perfectly ordered crystals, without zero-point energy, spin–orbit coupling, a Hubbard U or long-range dispersion forces. VASP gives the energies, forces and stresses, and our own optimiser moves the atoms and the cell, with the stress corrected for the finite cutoff. In our tests, runs on one structure settled in states up to 0.17 eV per atom apart, and volumes were up to 8% too small."}, "caution": "Some of these results are doubtful; see the notes after them.", "structure": {"cell": {"a": 4.688, "c": 9.306}, "sites": [["Zn", "2a", 0, 0, 0], ["Sb", "4e", 0, 0, 0.3322], ["O", "4f", 0.3106, 0.3106, 0], ["O", "8j", 0.3015, 0.3015, 0.3275]], "relaxed_in": "MS2", "starting_structure": "a measured one from the Crystallography Open Database", "before_relaxation": {"space_group": "P4_2/mnm", "cell": {"a": 4.664, "c": 9.263}, "sites": [["Zn", "2a", 0, 0, 0], ["Sb", "4e", 0, 0, 0.3322], ["O", "4f", 0.315, 0.315, 0], ["O", "8j", 0.304, 0.304, 0.325]]}}, "values": {"volume_Å3_per_atom": 11.36, "density_g_per_cm3": 6.57, "formation_energy_eV_per_atom": -1.493, "band_gap_eV": 1.23, "least_direct_gap_eV": 1.32, "magnetic_order": "none"}, "measured": ["Measured at an unlisted temperature: a = 4.664 Å and c = 9.263 Å (Ercit et al., The Canadian Mineralogist, 2002; COD 9004697). The relaxed volume is 1.5% larger. In the measured cell, the relaxed fractional coordinates put every atom within 0.03 Å of its measured place."], "notes_on_the_results": {"notes": ["Relaxed ZnSb₂O₆: space group P4_2/mnm, 18 atoms in the primitive cell, 11.36 Å³ per atom, 6.57 g/cm³", "Neighbours: Zn has 6 O (2 at 2.06 and 4 at 2.08 Å) [ZnO₆ octahedron, angles 79 to 101°]. Sb has 6 O (2 at 1.99 and 4 at 2.00 Å) [SbO₆ octahedron, angles 78 to 100°]. O1 has 2 Sb at 2.00 Å and 1 Zn at 2.06 Å. O2 has 2 Sb at 1.99 and 2.00 Å and 1 Zn at 2.08 Å. The shortest Zn–Sb distance is 3.09 Å and Sb–Sb 3.12 Å.", "Formation energy: −1.493 eV per atom, from hcp Zn (space group P6_3/mmc), rhombohedral Sb (space group R-3m) and O₂ molecules.", "Magnetism: no moments survive from a start with parallel spins.", "Band gap (MS2): 1.23 eV, indirect, from a point near k = (0.43, 0, 0) to Γ. The least direct gap is 1.32 eV, at Γ. Here k is in the reciprocal axes of the conventional cell.", "With the PAW file Sb_sv_GW, MS2's forces can be rough on this run's grid, so the atoms' positions and the cell may be slightly off, and with them the gap and its edges' k-points."], "on_the_method": {"caveats": ["With the PAW file Sb_sv_GW, MS2's forces can be rough on this run's grid, so the atoms' positions and the cell may be slightly off, and with them the gap and its edges' k-points."]}}, "run_times": {"this_calculation": ["VASP, MS2 single point, 2 runs (18 atoms): 5.7 min (32 k-points, spin-polarised, light settings) and 6.8 min (100 k-points) on 4 vCPUs (AMD EPYC).", "The learned potential PET-OMat, finite-difference Hessian to precondition DFT's relaxation (18 atoms): 10 s on 4 vCPUs (AMD EPYC).", "VASP, MS2 relaxation (18 atoms, 32 k-points, 3 steps): 4.9 min on 16 vCPUs (AMD EPYC).", "VASP, MS2 single point with band energies (18 atoms, 75 k-points, bands at 74 k-points): 7.7 min on 16 vCPUs (AMD EPYC).", "Together these used 4.2 vCPU-hours."]}}